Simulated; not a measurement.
{"formula": "TbPd2Si2", "space_group": "I4/mmm", "property": "electric field gradients and quadrupole couplings", "method": {"name": "r²SCAN", "program": "our DFT code", "known_error": "In our tests on 74 crystals, 83 quadrupole couplings of various elements lay typically 10% from the measured ones, and within 25% four times in five, though small ones can be far off."}, "notes": ["The gradients are for atoms at rest. Vzz is the tensor's principal value of largest size. A coupling is the size of eQVzz/h, for the isotope's tabulated quadrupole moment Q (Stone, IAEA, INDC(NDS)-0833, 2021).", "The gradient at Pd is what is left of large parts that cancel. In our repeats of gradients over 0.3 × 10²¹ V/m² that passed our other checks, our DFT code's and VASP's sizes differed by over a quarter at 3 of 36 sites of Pd and 12 of 55 of Pt.", "In our tests on five metals of lanthanides with 4f in the core, each relaxed in both codes, our DFT code's and VASP's gradients at atoms other than the lanthanide and Pt differed by up to a quarter, and small ones and their asymmetries by more.", "Any hyperfine field from the 4f moments of Tb is left out.", "The remaining notes are on the crystal's structure and ground state.", "Tb is calculated as trivalent, with its 4f electrons held in the core, so their moment and levels are left out. Its PAW file is pslibrary's, regenerated with an added f projector that was set by agreement with VASP."], "caution": "Some of these results are doubtful; see the notes after them.", "structure": {"cell": {"a": 4.141, "c": 9.904}, "sites": [["Tb", "2a", 0, 0, 0], ["Pd", "4d", 0, 0.5, 0.25], ["Si", "4e", 0, 0, 0.3827]], "relaxed_in": "r²SCAN", "starting_structure": "a measured one from the Crystallography Open Database"}, "values": {"sites": {"Tb": {"Vzz_1e21_V_per_m2": null}, "Pd": {"Vzz_1e21_V_per_m2": 1.12, "asymmetry": 0.0, "Vzz_axis": "along c", "isotope": "105Pd", "quadrupole_coupling_size_MHz": 17.9, "highest_NQR_line_MHz": 5.38}, "Si": {"Vzz_1e21_V_per_m2": 0.73, "asymmetry": 0.0}}}, "ground_state": {"method": "r²SCAN", "program": "our DFT code", "energy_above_hull_meV_per_atom": 0, "magnetic_order_without_4f_moments": "none"}, "notes_on_the_results": {"notes": ["In 10²¹ V/m², Vzz comes out as −0.38 (asymmetry 0.00) at Tb. That isn't given as a value, since the 4f electrons are frozen as a round shell, which leaves out their own gradient.", "By Löwdin's projections, Pd's d orbitals hold 9.28 electrons, and dxy + dx²−y² − (dxz + dyz)/2 − dz² is +0.01, with z along the axis of Vzz. These counts move charge from anions to cations, so they compare only between sites with like neighbours, and to about 0.03 electron. A positive imbalance makes Vzz more positive, but uneven p orbitals, which aren't counted, often outweigh it.", "At Si, a coarser mesh of k-points may change the gradient by up to a quarter, or by 0.04 × 10²¹ V/m² where it is small."]}, "run_times": {"this_property": ["Our DFT code, r²SCAN single point with electric field gradients, 2 runs (5 atoms): 11 s (2,025 k-points) and 23 s (4,800 k-points) on 4 vCPUs (AMD EPYC).", "Our DFT code, r²SCAN single point (5 atoms, 1,125 k-points): 10 s on 4 vCPUs (AMD EPYC).", "Together these used 2.9 vCPU-minutes."]}}